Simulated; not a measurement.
{"formula": "Tl2HgBe2F8", "space_group": "R-3m", "property": "spin–orbit splittings at the band edges", "method": {"name": "r²SCAN with spin–orbit coupling", "program": "dft", "known_error": "In our tests on 11 semiconductors with no atom heavier than tellurium, r²SCAN's split-off energies were typically 5% under the measured ones (in Carrier and Wei, arXiv:cond-mat/0403409), while its gaps are usually too narrow, and its spin splittings have had only one test against measurement (Sakano et al., arXiv:1205.3005)."}, "notes": ["The bands, and so the gap, were made self-consistent with spin–orbit coupling, with no atom moved.", "The crystal has an inversion, which with time reversal keeps every level twofold, so no band's spins are split.", "Coordinates of k are in the reciprocal axes of the conventional cell.", "The remaining notes are on the crystal's structure and ground state.", "Without spin–orbit coupling, the gap in r²SCAN+rVV10 of a halide of Tl or Pb is typically about 10% too narrow."], "structure": {"cell": {"a": 5.323, "c": 21.931}, "sites": [["Tl", "6c", 0, 0, 0.2064], ["Hg", "3a", 0, 0, 0], ["Be", "6c", 0, 0, 0.3876], ["F", "6c", 0, 0, 0.3185], ["F", "18h", 0.1585, 0.8415, 0.588]], "relaxed_in": "r²SCAN+rVV10", "starting_structure": "a calculated one, made by putting other elements into a structure from the Materials Project or the Crystallography Open Database and relaxing it with the learned potential PET-OMat"}, "values": {"r²SCAN_gap_without_the_coupling_eV": 3.12, "r²SCAN_gap_with_the_coupling_eV": 3.11, "valence_top_at": "near k = (0, 0.17, 0.08)", "conduction_bottom_at": "zone-boundary point k = (0, 0, 1.5)", "valence_spin_splitting_meV": 0, "valence_spin_splitting_coefficient_α_eV_Å": 0, "conduction_spin_splitting_meV": 0, "conduction_spin_splitting_coefficient_α_eV_Å": 0}, "ground_state": {"method": "r²SCAN+rVV10", "program": "dft", "energy_above_hull_meV_per_atom": 2, "magnetic_order": "none"}, "notes_on_the_results": {"notes": ["Without the coupling, neither edge is a threefold level that lies clear of the other bands, so no split-off energy is given."]}, "run_times": {"this_property": ["r²SCAN single point, 2 runs (13 atoms): 9 s (108 k-points) and 13 s (196 k-points) on 4 vCPUs (Intel Xeon).", "r²SCAN single point with band energies, 3 runs (13 atoms, 108 k-points): from 10 s (bands at 21 k-points) to 16 s (bands at 51 k-points) on 4 vCPUs (Intel Xeon), summing to 37 s.", "r²SCAN+SOC single point with band energies (13 atoms, 108 k-points, with a search for the band edges over many further k-points): 14 s on 16 vCPUs (Intel Xeon).", "Together these used 7.7 vCPU-minutes."]}}